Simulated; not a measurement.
{"formula": "TaVMo6", "space_group": "P4/mmm", "property": "optical response and colour of a metal", "method": {"name": "r²SCAN", "program": "dft", "known_error": "In our tests on 21 metals, its reflectance near 633 nm missed the measured one by 4 percentage points in the median, but by 19 to 28 in copper, TiN and AuAl₂, and in an earlier test by 38 in VN."}, "notes": ["The spectrum is that of independent particles, without local fields or spin–orbit coupling. The free electrons' damping isn't calculated, but taken as 0.1 eV. The transitions between bands are smeared by 0.1 eV, and their lifetimes, which would smooth peaks and dips, are left out.", "A reflectance is a flat surface's at normal incidence, and the colour is that of its mirror reflection in daylight. They and ε are means over polarisations. The film is free-standing and has that mean ε, and the sunlight is AM1.5G. The sphere is far smaller than the wavelength, and a value for a range is a mean over photon energy.", "The lowest plasmon is taken as the first energy at which ε₁ rises through zero with an ε₂ under 2, or under 5 if that zero is sharp. The strongest peak of energy loss can lie far higher. Over 8 eV ε₁ often grazes zero, so the plasmon can be many eV wide, and another zero could have counted. Its energy hasn't been tested against measurement."], "values": {"unscreened_plasma_energy_of_free_electrons_eV": 7.2, "polarisation_of_plasmon_and_onset": "none, as they are those of the mean ε", "lowest_plasmon_eV": 11.08, "interband_onset_eV": null, "reflectance_percent": {"450 nm": 59, "550 nm": 59, "633 nm": 60, "650 nm": 60}, "permittivity_at_633_nm": {"ε1": -0.21, "ε2": 29}, "interband_ε2": {"0.5 eV": 51, "0.75 eV": 30, "1 eV": 38, "1.25 eV": 37, "1.5 eV": 34, "2 eV": 28, "3 eV": 21, "5 eV": 18}, "plasmonic_quality_−ε1/ε2_at_633_nm": 0.01, "colour_CIELAB": {"L*": 81, "a*": 0, "b*": 0, "C*": 0}, "sunlight_absorbed_by_an_opaque_piece_percent": 34, "daylight_through_a_10_nm_film_percent": 14, "width_of_hyperbolic_range_eV": 0.0, "absorption_of_a_small_sphere_in_water_um2_per_um3": {"400 to 700 nm": 10, "700 to 1350 nm": 3.8}, "mean_interband_ε2_from_800_to_2500_nm": 36}, "structure": {"cell": {"a": 4.447, "c": 6.303}, "sites": [["Ta", "1a", 0, 0, 0], ["V", "1d", 0.5, 0.5, 0.5], ["Mo", "1b", 0, 0, 0.5], ["Mo", "1c", 0.5, 0.5, 0], ["Mo", "4i", 0, 0.5, 0.255]], "relaxed_in": "r²SCAN", "starting_structure": "a calculated one from the Open Quantum Materials Database"}, "ground_state": {"method": "r²SCAN", "program": "dft", "energy_above_hull_meV_per_atom": 23, "magnetic_order": "none"}, "notes_on_the_results": {"notes": ["The free electrons' plasma energy is 7.20 eV (7.2 across c and 7.3 along c). The mean ε₁ first rises through zero at 2.09 eV, but with an ε₂ of 29 that is too damped to count as a plasmon. The lowest zero that is sharp, or has little loss, is the plasmon at 11.08 eV.", "The mean ε₂ of the transitions between bands is already over 1 at 0.3 eV, the lowest energy that is looked at, so no onset is given. A clear window, in which it stays under 1 just above the plasmon, is looked for only where the plasmon lies under 5 eV.", "At 633 nm, by axis, ε is −0.60 + 28i across c and 0.57 + 30i along c.", "The absorption of a small sphere of it in water has no strong, clear peak between 0.5 and 5 eV, but rises to 26 μm² per μm³ by 5 eV. The sphere's plasmon needs ε₁ near −3.5 and a small ε₂.", "From 2.09 eV to 2.41 eV, ε₁ is negative for one polarisation and positive for another, and that is the widest of several such stretches. But to count as hyperbolic it has to be larger in size than ε₂ in both, and no such range is 0.05 eV wide. Within that stretch it comes nearest at 2.36 eV, where ε is 0.29 + 28i across c and −0.29 + 29i along c."]}, "run_times": {"this_property": ["r²SCAN single point with independent-particle optics (8 atoms, 490 k-points, 245-point k-mesh for the optics, 135 bands, k·p interpolation between the k-points): 1.8 min on 4 vCPUs (Intel Xeon)."]}}